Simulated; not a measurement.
{"formula": "CaRu2GeSi", "space_group": "I4mm", "property": "Bader charges", "method": {"name": "r²SCAN, with Bader's analysis of the density", "program": "our DFT code", "known_error": "In our tests on over 100 crystals, our DFT code's and VASP's mean charges of an element differed by 0.01 e in the median, and by about 0.3 e at most, in perchlorates, where our DFT code's match a calculation with all the electrons."}, "notes": ["A Bader charge is not an oxidation state: in a salt it's usually smaller, and in an alloy it also counts how the atoms share the space.", "Our own script averages the atoms' charges, and gives any maximum of the density on a bond between two like atoms of a non-metal or metalloid to those atoms.", "Electrons between the atoms, as in an electride, count as an atom's unless the density has a maximum there."], "values": {"mean_charges_e": {"Ca": 1.44, "Ru": -0.84, "Ge": -0.22, "Si": 0.45}, "mean_basin_volumes_Å3": {"Ca": 13.2, "Ru": 20.4, "Ge": 18.4, "Si": 14.6}}, "structure": {"cell": {"a": 4.219, "c": 9.787}, "sites": [["Ca", "2a", 0, 0, 0], ["Ru", "4b", 0, 0.5, 0.2464], ["Ge", "2a", 0, 0, 0.3708], ["Si", "2a", 0, 0, 0.6403]], "relaxed_in": "r²SCAN", "starting_structure": "a calculated one from the Open Quantum Materials Database"}, "ground_state": {"method": "r²SCAN", "program": "our DFT code", "energy_above_hull_meV_per_atom": 0, "magnetic_order": "none"}, "run_times": {"this_property": ["Our DFT code, r²SCAN single point with Bader charges (5 atoms, 1,125 k-points): 21 s on 4 vCPUs (AMD EPYC)."]}}